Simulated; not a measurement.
{"formula": "Sc2PdAl3", "space_group": "R-3m", "property": "relaxed structure and formation energy", "method": {"name": "r²SCAN", "program": "dft", "known_error": "On alloys and other crystals with few anions or none in our tests, it missed measured formation enthalpies by 0.05 eV per atom and volumes by 1.5% on average. Its competing phases and elements may have used one too. Put on one zero, their energies agreed within 0.13 meV per atom in nine of ten, but about one magnetic run in fifty ended in another state."}, "notes": ["A learned potential took the relaxation's first steps, and DFT finished it. No distortion of lower symmetry was looked for, except any that an order of spins or orbitals brings, so the crystal may be unstable against one.", "The hull is built from a list of measured and predicted phases of these elements, in the same method. Most of those were relaxed by a learned potential and then loosely by DFT, which in a few left the potential's cell as it was.", "In our tests the cohesive energies of 22 transition metals missed by 0.4 eV per atom on average, and a compound carries its elements' errors in proportion.", "The states at the Fermi level are averaged over about 0.1 eV.", "The formation energy is relative to hcp Sc (ferromagnetic in r²SCAN, unlike the real metal; the moments lower that metal by about 40 meV per Sc atom), fcc Pd (ferromagnetic in r²SCAN, unlike the real metal; the moments lower that metal by about 10 meV per Pd atom) and fcc Al."], "structure": {"cell": {"a": 5.351, "c": 12.672}, "sites": [["Sc", "6c", 0, 0, 0.3752], ["Pd", "3a", 0, 0, 0], ["Al", "9d", 0.5, 0, 0.5]], "relaxed_in": "r²SCAN", "before_relaxation": {"source": "a calculated one from the Alexandria database", "space_group": "R-3m", "cell": {"a": 5.376, "c": 12.708}, "sites": [["Sc", "6c", 0, 0, 0.3753], ["Pd", "3a", 0, 0, 0], ["Al", "9d", 0.5, 0, 0.5]]}}, "values": {"formation_energy_eV_per_atom": -0.74, "energy_above_hull_meV_per_atom": 0, "cohesive_energy_eV_per_atom": 4.56, "band_gap_eV": 0.0, "states_at_fermi_level_per_eV_per_atom": 0.63, "unenhanced_sommerfeld_coefficient_mJ_per_K2_per_mol_of_atoms": 1.49, "density_g_per_cm3": 4.4, "volume_Å3_per_atom": 17.45, "magnetic_order": "none", "dimensions_of_bonding": 3, "is_polar": false, "nearest_neighbours_Å": {"Pd–Al": 2.62, "Sc–Al": 3.06}, "neighbours": {"Sc": "9 Al (3 at 3.06 and 6 at 3.11 Å), 3 Pd at 3.13 Å and 4 Sc (1 at 3.16 and 3 at 3.27 Å)", "Pd": "6 Al at 2.62 Å and 6 Sc at 3.13 Å [icosahedron]", "Al": "2 Pd at 2.62 Å, 4 Al at 2.68 Å and 6 Sc (2 at 3.06 and 4 at 3.11 Å) [icosahedron]"}, "lowest_mixture_of_other_formulas": [{"formula": "Sc6Pd5Al7", "space_group": "P6_3/mcm", "share_of_atoms": 0.6, "formation_energy_eV_per_atom": -0.864, "structure_is_by_analogy": true}, {"formula": "ScAl2", "space_group": "Fd-3m", "share_of_atoms": 0.4, "formation_energy_eV_per_atom": -0.53, "structure_is_from": "the Materials Project"}], "energy_above_that_mixture_meV_per_atom": -10}, "notes_on_the_results": {"notes": ["Another structure of this formula, one from OQMD in space group P6_3/mmc, lies 2 meV per atom below the crystal, which counts as a tie, and has nearly the same volume.", "Weak moments appear on a coarse mesh of k-points, but not on the finest."]}, "run_times": {"relaxation_and_ground_state": ["The learned potential PET-MAD, first guess at the structure, which DFT may not use (6 atoms): 11 s on 4 vCPUs (AMD EPYC).", "r²SCAN single point, 12 runs: from 6 s (6 atoms, 7×7×7 k-mesh, light settings) to 27 s (6 atoms, 1,024 k-points, spin-polarised) on 4 vCPUs (AMD EPYC), summing to 2.7 min.", "r²SCAN single point, 2 runs (12 atoms, 200 k-points, spin-polarised, light settings): 11 to 13 s each on 16 vCPUs (AMD EPYC).", "r²SCAN relaxation, 2 runs (6 atoms): 10 s (7×7×7 k-mesh, spin-polarised, 5 steps) and 12 s (1,024 k-points, 4 steps) on 16 vCPUs.", "r²SCAN single point with band energies (6 atoms, 432 k-points, bands at 247 k-points): 12 s on 4 vCPUs (AMD EPYC).", "Together these used 25 vCPU-minutes."]}}